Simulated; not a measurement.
{"step": "CH3CHCH2N(CH3)CH3* → CH3N(CH3)CH2CHCH2* + H*", "face": "θ-CuAl₂(101)", "about": "Part of a network of reactions for the thermal atomic layer deposition of CuAl2 on itself. The slab was cut from the crystal at rev-vdW-DF2's lattice (a = 6.044, c = 4.870 Å), and is 6.3 Å thick, with its lowest 42% of atoms held and Al and Cu outermost. In rev-vdW-DF2 its surface energy is 20% above that of the lowest face that was tried, (001), at chemical potentials midway between those of the film's equilibria with its two neighbouring solids. In rev-vdW-DF2's tests of this slab with Cl, CO and an adatom, a finer k-mesh than the energies' moved an energy of adsorption by up to 0.03 eV (2.5%), a wider cell (where the site was the same) by 0.01 eV (1.1%), and more held layers by 0.11 eV (10.4%), where the percentages are of those energies' mean size. By rev-vdW-DF2's static energies this ending would take up more Al even at the film's Al-poor limit, so a lone fragment here binds to a face that would probably be partly covered. The film is taken to be this form of the crystal, though it may grow in another, or be amorphous.", "method": "Plane-wave PAW DFT in our DFT code. rev-vdW-DF2 made the structures and vibrations, from starts that learned potentials proposed, and r²SCAN+rVV10, optB88-vdW and RPBE are single points on those structures. optB88-vdW is close kin to rev-vdW-DF2, so their agreement shows little, and RPBE has no dispersion, so it binds large fragments too weakly. A star marks what is adsorbed. Each fragment is alone in its cell on a clean face, where a film that grows is crowded and rough. Energies are electronic, with no zero-point energy unless they say so. The slab is Al48Cu24, with its lowest 30 atoms held, in a cell of 1.41 nm² by 25 Å, with a dipole correction. Its k-mesh is 2×2 shifted for structures and 3×3 shifted for energies, which are extrapolated from a Gaussian smearing of 0.2 eV. Each energy had a search for lower electronic states. rev-vdW-DF2's also tested for a magnet, and the other methods have spin only where it found one. Wavenumbers are with the slab held still, so by the reduced mass the stretch of a bond to one of its atoms is too low, by up to about half where that atom is much the lighter. Reactants and products are each at their lowest found, and apart, from runs that aren't among those timed here. Atoms count as bonded within 1.22 times the sum of their covalent radii plus 0.1 Å, and hollows of different stacking aren't told apart.", "search": "The learned potential PET-MAD began 18 scans and 40 guesses with the bonds half made, and refined the lowest, which it also tried at 24 other places. Another learned potential climbed from 32 copies of the lowest tops. DFT tried 4 of the lowest paths, and a lower one may exist. Moves between sites and conformers are taken to be faster than the step. One calculator jumped between all these structures, which is the likely cause of any warning on its trajectory's energy.", "known_errors": ["Against 15 barriers of small molecules on Ru, Rh, Ir and NiAl, derived from measurements (three are those of functionals that match molecular beams, one of them RPBE), the mean absolute error was 0.41 eV (46% of the mean size) in rev-vdW-DF2, 0.50 (55%) in r²SCAN+rVV10, 0.35 (39%) in optB88-vdW and 0.16 (18%) in RPBE. On average rev-vdW-DF2 put the 7 from the gas 0.56 eV (77%) too low, the 5 splittings on the surface 0.29 eV (31%) too low and the 3 recombinations 0.28 eV (22%) too high. In rev-vdW-DF2, 29 differences between them of over 0.2 eV (0.87 on average) were 58% off, and 86% had the right sign. So rev-vdW-DF2 missed our pass mark (0.2 eV and 25%, with differences under 50% off and 85% right in sign). RPBE met it. Trends between faces are barely tested. No measured case had a halogen, a precursor or a large ligand, or was on Mo or a silicide.", "A random 162 steps were searched again on PET-MAD alone, about three times as hard and from another seed. In rev-vdW-DF2 its top was over 0.1 eV lower (about 14% of a typical barrier) in 24, and that much higher in 11. Only 10 of the lower ones were converged saddles that lead to the products, and those were at most 0.5 eV lower.", "As a test of the program alone, VASP made r²SCAN+rVV10 single points on the same structures for 1099 steps of smaller fragments without spin. Its barriers differed from our DFT code's by a mean 0.004 eV (0.6% of their mean size), and by at most 0.03."], "outcome": "The top is a saddle that was converged on DFT's forces, with a negative curvature along its mode. DFT relaxations from its two sides gave the structures before and after it. Those could stop at 0.05 eV/Å, so either may be a shelf and no true minimum.", "top_above_the_reactants_eV": {"rev-vdW-DF2": 1.48, "r²SCAN+rVV10": 1.52, "optB88-vdW": 1.53, "RPBE": 1.43, "range": "0.10 eV, 7% of their mean size (0.05 eV without RPBE)"}, "reaction_energy_eV": {"rev-vdW-DF2": 0.26, "r²SCAN+rVV10": -0.04, "optB88-vdW": 0.33, "RPBE": 0.34, "range": "0.38 eV, 157% of their mean size (0.37 eV without RPBE)", "signs": "differ"}, "rates": {"about": "By transition-state theory, at kT/h over the highest in free energy of the top and the two sides, with no tunnelling, diffusion or count of equivalent paths. Where two fragments meet, a constant is per site, and is to be multiplied by both coverages. The adsorbate's atoms vibrate harmonically on a rigid slab, with imaginary modes and those under 50 cm⁻¹ raised to that, which understates the entropy of what is loosely bound.", "°C": [200, 300, 400], "forward": {"rev-vdW-DF2_zero_point_change_to_the_top_eV": -0.17, "rev-vdW-DF2_prefactor_over_the_top_at_300_°C_per_s": "4.7e+12", "log10_rate_constant_per_s": {"rev-vdW-DF2": [-1.3, 1.2, 2.9], "r²SCAN+rVV10": [-1.7, 0.8, 2.7], "optB88-vdW": [-1.8, 0.8, 2.6], "RPBE": [-0.8, 1.6, 3.3], "range": [1.0, 0.8, 0.7], "range_without_RPBE": [0.5, 0.4, 0.3]}}, "backward": {"rev-vdW-DF2_zero_point_change_to_the_top_eV": -0.01, "rev-vdW-DF2_prefactor_over_the_top_at_300_°C_per_s": "8.5e+12", "log10_rate_constant_per_s": {"rev-vdW-DF2": [0.0, 2.3, 3.9], "r²SCAN+rVV10": [-3.6, -0.7, 1.4], "optB88-vdW": [0.3, 2.6, 4.1], "RPBE": [1.4, 3.5, 4.9], "range": [5.0, 4.2, 3.5], "range_without_RPBE": [3.9, 3.3, 2.7]}}}, "in_rev-vdW-DF2": {"apart": {"CH3CHCH2N(CH3)CH3*": "C to 1 Al; N to 1 Al", "CH3N(CH3)CH2CHCH2*": "C to 1 Al; C to 1 Cu; N to 1 Al", "H*": "H to 1 Al and 1 Cu"}, "along_the_path": {"before": {"eV_against_the_top_on_the_structures_mesh": -1.38, "parting_C1–H2_Å": 1.1, "bonded": "C to 1 Al; N to 1 Al"}, "top": {"eV_against_the_top_on_the_structures_mesh": 0.0, "parting_C1–H2_Å": 1.77, "bonded": "C to 1 Al (×2); H to 1 Al and 1 Cu; N to 1 Al"}, "after": {"eV_against_the_top_on_the_structures_mesh": -0.77, "parting_C1–H2_Å": 3.06, "bonded": "H to 1 Al and 1 Cu; N to 1 Al"}}, "at_the_top": {"bonds_to_the_slab_Å": {"C1–Al(s)": [2.46], "H2–Cu(s)": [1.7], "H2–Al(s)": [1.85], "C5–Al(s)": [2.23], "N10–Al(s)": [2.15]}, "own_bonds_Å": {"C1–C5": 1.42, "C5–C7": 1.51, "C7–N10": 1.5, "N10–C11": 1.48, "N10–C15": 1.49}, "bader_charge_e": -0.91, "bader_charges_e": {"C1": -0.12, "C5": -0.37, "C7": 0.28, "N10": -1.11, "C11": 0.28, "C15": 0.27}, "work_function_eV": {"clean": 4.6, "with_it": 3.52}, "d_band_centre_of_the_bonded_atoms_when_clean_eV": -3.3, "largest_move_of_a_slab_atom_Å": 0.65, "wavenumbers_cm-1": "499i 72 87 101 165 171 209 237 268 287 303 359 380 413 472 484 585 793 808 875 909 951 973 998 1071 1075 1082 1140 1154 1163 1212 1232 1271 1325 1372 1386 1406 1422 1429 1430 1443 1446 1454 2837 2901 2913 2917 2991 3008 3015 3033 3036 3049 3123", "structure_Å": "C1 0.00 0.00 2.46; H2 -0.23 -0.97 0.99; H3 0.83 -0.67 2.70; H4 -0.98 -0.33 2.80; C5 0.24 1.36 2.15; H6 -0.61 2.02 2.35; C7 1.61 1.92 2.46; H8 1.81 1.81 3.54; H9 2.40 1.37 1.92; N10 1.82 3.38 2.16; C11 0.80 4.22 2.82; H12 1.05 5.28 2.67; H13 0.77 3.99 3.90; H14 -0.19 4.05 2.38; C15 3.16 3.76 2.70; H16 3.16 3.65 3.80; H17 3.93 3.11 2.26; H18 3.38 4.80 2.44; Al(s) -0.41 0.67 0.13; Cu(s) 0.50 -1.84 -0.27; Al(s) 1.95 3.91 0.07"}}, "run_times": ["a search for a fragment's poses with the learned potential PET-MAD (90 atoms): 843 s on 16 vCPUs (Intel Xeon).", "a search for a step's saddles with the learned potential PET-MAD (90 atoms): 1,572 s on 16 vCPUs (Intel Xeon).", "rev-vdW-DF2 search for a saddle and its ends in our DFT code, with the learned potential PET-MAD choosing the steps, 2 runs (90 atoms): 730 to 2,404 s each on 16 vCPUs (Intel Xeon).", "rev-vdW-DF2 relaxation of a slab in our DFT code (72 atoms): 53 s on 16 vCPUs (Intel Xeon).", "rev-vdW-DF2 single point on a slab in our DFT code, with a search for lower electronic states, 3 runs (72 to 90 atoms): 18 to 702 s each on 16 vCPUs (AMD EPYC, Intel Xeon).", "r²SCAN+rVV10 single point on a slab in our DFT code, with a search for lower electronic states, 2 runs (72 to 90 atoms): 141 to 322 s each on 16 vCPUs (AMD EPYC, Intel Xeon).", "optB88-vdW single point on a slab in our DFT code, with a search for lower electronic states, 2 runs (72 to 90 atoms): 32 to 80 s each on 16 vCPUs (Intel Xeon).", "RPBE single point on a slab in our DFT code, with a search for lower electronic states, 2 runs (72 to 90 atoms): 27 to 38 s each on 16 vCPUs (AMD EPYC).", "searches for saddles and their ends with a learned potential, and not DFT (90 atoms): 19 s on one shared H100.", "rev-vdW-DF2 force constants of an adsorbate by finite differences in our DFT code, 3 runs (90 atoms): 395 to 881 s each on 16 vCPUs (AMD EPYC, Intel Xeon)."]}